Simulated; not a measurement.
{"formula": "MgFeCr4O8", "space_group": "Cm", "property": "band gap", "method": {"name": "HSE06, without phonons or spin–orbit coupling", "program": "dft", "known_error": "In our tests on 44 magnetic insulators of 3d metals, HSE06 missed the measured gap, mostly an edge of absorption, by 0.7 eV on average, and was usually too wide."}, "notes": ["Excitations within a partly filled d shell can absorb light far below this gap.", "Coordinates of k are in the reciprocal axes of the conventional cell.", "The remaining notes are on the crystal's structure and ground state.", "r²SCAN+U can choose the wrong magnetic order, or give one to a crystal that really has none.", "With a U, an order of the d orbitals can distort a crystal far more than it really does."], "caution": "The crystal's structure or ground state is in some doubt; see the notes after the results.", "structure": {"cell": {"a": 10.237, "b": 5.92, "c": 5.873, "beta": 124.46}, "sites": [["Mg", "2a", 0, 0, 0], ["Fe", "2a", 0.2491, 0, 0.7506], ["Cr", "2a", 0.6253, 0, 0.3752], ["Cr", "2a", 0.6247, 0, 0.8755], ["Cr", "4b", 0.3741, 0.2502, 0.3749], ["O", "2a", 0.3888, 0, 0.1626], ["O", "2a", 0.3892, 0, 0.616], ["O", "2a", 0.8613, 0, 0.1341], ["O", "2a", 0.8624, 0, 0.5922], ["O", "4b", 0.1098, 0.2729, 0.611], ["O", "4b", 0.137, 0.2706, 0.1373]], "relaxed_in": "r²SCAN+U (U = 2.5 eV on Fe and 1 eV on Cr)", "starting_structure": "a calculated one from the Materials Project"}, "values": {"band_gap_eV": 2.81, "gap_type": "direct", "valence_top_at": "zone-boundary point k = (0.5, 0.5, −0.5)", "conduction_bottom_at": "zone-boundary point k = (0.5, 0.5, −0.5)", "least_direct_gap_eV": 2.81, "sizes_of_the_largest_moments_within_atomic_spheres_μB": {"Fe": 3.32, "Cr": 2.47}}, "ground_state": {"method": "r²SCAN+U", "program": "dft", "energy_above_hull_meV_per_atom": 2, "band_gap_eV": 2.07, "magnetic_order": "ferrimagnetic", "kind_of_order_is_decided_in_this_method": false}, "notes_on_the_results": {"notes": ["Both edges belong to the majority spin.", "The remaining notes are on the crystal's structure and ground state.", "The crystal's structure is within 0.1 Å of space group F-43m.", "The crystal's relaxation began in space group F-43m with 14 atoms in the primitive cell, and didn't keep that symmetry.", "The magnetic order is undecided, since the lowest states are too close to rank with confidence.", "The gap depends on the order: in r²SCAN+U and on the same k-points, another state, with opposed spins and no net moment, has a gap that is 0.25 eV wider.", "The magnetic order is in doubt, since the runs that ranked the orders may have filled the orbitals differently."]}, "run_times": {"this_property": ["HSE06 single point with band energies (14 atoms, 48 k-points, bands at 3 k-points, spin-polarised): 50 s on 16 vCPUs (AMD EPYC)."]}}